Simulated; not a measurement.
{"formula": "BaMnAsF", "space_group": "P4/nmm", "property": "dielectric response", "method": {"name": "PBEsol+U (U = 3.9 eV on Mn) perturbation theory, at 0 K, in its magnetic order", "program": "dft", "known_error": "In our tests of PBEsol on magnetic insulators, nearly all with a U, the electronic permittivity was typically 17% above the measured one (17 crystals, whose mean errors ran from 5 to 40%), and the static one typically 15% off, mostly too high, and at worst by about 43% (19, many measured at room temperature)."}, "notes": ["The indices and the reflectance, at normal incidence, hold well below the gap and above the vibrations, and the polarisability is by Clausius and Mossotti's relation. A single permittivity is a mean over directions, and the single index and the reflectance follow from the mean electronic permittivity. The principal indices are listed lowest first, and the birefringence is their spread.", "Tensors have x along a and y in the plane of a and b, and a Born tensor is that of the atom at its site's listed position, with a row for each direction of the field.", "The listed frequencies are harmonic, at Γ and transverse, with each degenerate set given once. Stability away from Γ wasn't calculated.", "The remaining notes are on the crystal's structure and ground state.", "r²SCAN can choose the wrong magnetic order, or give one to a crystal that really has none."], "caution": "Some of these results are doubtful; see the notes after them.", "structure": {"origin_choice": 2, "cell": {"a": 4.267, "c": 9.604}, "sites": [["Ba", "2c", 0.25, 0.25, 0.3391], ["Mn", "2a", 0.75, 0.25, 0], ["As", "2c", 0.25, 0.25, 0.8492], ["F", "2b", 0.75, 0.25, 0.5]], "relaxed_in": "r²SCAN", "starting_structure": "a calculated one from the Open Quantum Materials Database"}, "values": {"static_permittivity": 14.1, "electronic_permittivity": 6.82, "ionic_permittivity": 7.27, "refractive_index": 2.61, "principal_refractive_indices": [2.231, 2.783, 2.783], "birefringence": 0.552, "reflectance_below_the_gap": 0.199, "electronic_polarisability_Å3_per_formula_unit": 13.7, "static_permittivity_tensor": [[14.6, 0, 0], [0, 14.6, 0], [0, 0, 13.2]], "electronic_permittivity_tensor": [[7.75, 0, 0], [0, 7.75, 0], [0, 0, 4.98]], "born_charges_e": [{"site": "Ba", "mean": 3.03, "tensor": [[2.74, 0, 0], [0, 2.74, 0], [0, 0, 3.63]]}, {"site": "Mn", "mean": 1.19, "tensor": [[1.62, 0, 0], [0, 1.62, 0], [0, 0, 0.32]]}, {"site": "As", "mean": -2.38, "tensor": [[-2.88, 0, 0], [0, -2.88, 0], [0, 0, -1.38]]}, {"site": "F", "mean": -1.84, "tensor": [[-1.48, 0, 0], [0, -1.48, 0], [0, 0, -2.57]]}], "infrared_active_frequencies_cm-1": [67, 85, 192, 201, 220, 268], "permittivity_that_each_adds": [1.46, 1.39, 1.91, 1.16, 0.76, 0.58], "other_optical_frequencies_cm-1": [82, 118, 128, 154, 168, 199, 208, 249], "highest_polar_longitudinal_frequency_cm-1": 337}, "ground_state": {"method": "r²SCAN", "program": "dft", "energy_above_hull_meV_per_atom": 0, "magnetic_order": "antiferromagnetic"}, "notes_on_the_results": {"notes": ["Perturbation theory here doesn't take r²SCAN with spin, so the crystal was relaxed again in PBEsol+U, with a U of 3.9 eV on Mn. These results are for that crystal, and the structure that is given is the one from which it began. The new cell is 0.4% smaller, and its gap on the k-mesh is 1.40 eV.", "Of the 7.27 that the ions add to the mean permittivity, 1.91 comes from the vibration at 192 cm⁻¹ (kinetic energy 53% Mn and 46% As), 1.46 from that at 67 cm⁻¹ (40% Ba, 27% Mn and 27% As) and 1.39 from that at 85 cm⁻¹ (45% Ba, 37% As and 17% Mn). The polar vibrations' mean frequency, weighted by what each adds and taken over inverse squares, is 108 cm⁻¹.", "The lowest optical vibration's kinetic energy is 40% Ba, 27% Mn and 27% As, and the highest one's 65% F, 16% As and 14% Mn.", "With so narrow a gap the electronic permittivity can be far off.", "Whether it has a gap depends on its magnetic state, since it is a metal in at least one other that was tried.", "The structure's symmetry forbids piezoelectricity.", "The remaining notes are on the crystal's structure and ground state.", "Without a U, the gap in r²SCAN of a compound with moments on an open d shell can be several times too narrow."]}, "run_times": {"this_property": ["PBEsol+U single point, 2 runs (8 atoms, spin-polarised): 15 s (64 k-points) and 27 s (216 k-points) on 4 vCPUs (AMD EPYC).", "PBEsol+U relaxation (8 atoms, 64 k-points, spin-polarised, 7 steps): 56 s on 4 vCPUs (AMD EPYC).", "PBEsol+U single point with band energies, 2 runs (8 atoms, 216 k-points, spin-polarised): 24 s (bands at 3 k-points) and 40 s (bands at 58 k-points) on 4 vCPUs (AMD EPYC).", "PBEsol+U DFPT Γ-point phonons, permittivity and Born charges with their ground state (8 atoms, 128 k-points, 128-point k-mesh for the field's response in a reduced basis, spin-polarised): 2.6 min on 16 vCPUs (AMD EPYC).", "Together these used 53 vCPU-minutes."]}}